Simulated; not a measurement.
{"formula": "SrTaO3", "space_group": "Pnma", "property": "electric field gradients and quadrupole couplings", "method": {"name": "r²SCAN", "program": "dft", "known_error": "In our tests on 74 crystals, 83 quadrupole couplings of various elements lay typically 10% from the measured ones, and within 25% four times in five, though small ones can be far off."}, "notes": ["The gradients are for atoms at rest. Vzz is the tensor's principal value of largest size. A coupling is the size of eQVzz/h, for the isotope's tabulated quadrupole moment Q (Stone, IAEA, INDC(NDS)-0833, 2021). A site's number counts its element's sites in the structure's order.", "Spin–orbit coupling is left out, which can move the gradients at and beside Ta. In our tests it moved some heavy elements' by next to nothing, and Bi's in Bi₂Se₃ by over half."], "caution": "Some of these results are doubtful; see the notes after them.", "structure": {"cell": {"a": 5.68, "b": 8.082, "c": 5.686}, "sites": [["Sr", "4c", 0.005, 0.25, 0.4997], ["Ta", "4a", 0, 0, 0], ["O", "4c", 0.4988, 0.25, 0.4864], ["O", "8d", 0.2256, 0.5068, 0.2743]], "relaxed_in": "r²SCAN", "starting_structure": "a calculated one from the Open Quantum Materials Database"}, "values": {"sites": {"Sr": {"Vzz_1e21_V_per_m2": 3.53, "asymmetry": 0.23, "isotope": "87Sr", "quadrupole_coupling_size_MHz": 26.1, "highest_NQR_line_MHz": 4.32}, "Ta": {"Vzz_1e21_V_per_m2": null}, "O1": {"Vzz_1e21_V_per_m2": 0.35, "asymmetry": 0.22, "Vzz_axis": "along b (towards a neighbouring Ta)", "isotope": "17O", "quadrupole_coupling_size_MHz": 0.215, "highest_NQR_line_MHz": 0.064}, "O2": {"Vzz_1e21_V_per_m2": 0.42, "asymmetry": 0.54, "Vzz_axis": "towards a neighbouring Ta", "isotope": "17O", "quadrupole_coupling_size_MHz": 0.26, "highest_NQR_line_MHz": 0.074}}}, "ground_state": {"method": "r²SCAN", "program": "dft", "energy_above_hull_meV_per_atom": 72, "magnetic_order": "none"}, "notes_on_the_results": {"notes": ["In 10²¹ V/m², Vzz comes out as +0.4 (asymmetry 0.39) at Ta. That isn't given as a value, since it changes much with the k-points.", "At O2, a coarser mesh of k-points changes the gradient by 12%.", "By Löwdin's projections, O1's p orbital along the axis of Vzz holds 1.63 electrons, and the two across it 1.67 each on average; O2's p orbital along the axis of Vzz holds 1.63 electrons, and the two across it 1.67 each on average. These counts move charge from anions to cations, so they compare only between sites with like neighbours, and to about 0.03 electron. In our tests an imbalance of under 0.2 electron followed the gradient poorly.", "At Sr, a coarser mesh of k-points may change the gradient by up to a quarter, or by 0.04 × 10²¹ V/m² where it is small."]}, "run_times": {"this_property": ["r²SCAN single point with electric field gradients, 2 runs (20 atoms): 12 s (350 k-points) and 20 s (756 k-points) on 16 vCPUs (AMD EPYC).", "r²SCAN single point (20 atoms, 350 k-points): 13 s on 16 vCPUs (AMD EPYC).", "Together these used 12 vCPU-minutes."]}}